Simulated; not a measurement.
{"formula": "Mg2Ag5In2", "space_group": "Amm2", "property": "orbital make-up of the electronic states", "method": {"name": "r²SCAN, with Löwdin's projections of the states", "program": "our DFT code", "known_error": "In our tests on 61 crystals, our DFT code and VASP agreed within 0.05 eV on a centre and 1 point on a share nine times in ten, but another choice of orbitals often changes a share by 10 to 60% of itself, and typically moves a centre by 0.1 eV, or by 0.3 for an early metal's d and 0.7 for a metal's p."}, "notes": ["Our DFT code projects the states on free atoms' orbitals, made orthogonal by Löwdin's method, and our own script averages over energy, so counts and shares are approximate.", "A shell's centre is the mean energy of the middle 80% of its filled states, over all its element's atoms, and its marks are the means around their 10% and 90% points. Its count includes its share of the bonds, so a formally empty shell has one too.", "Energies are from the Fermi level, and states are counted down to −12 eV, or −17 for In 5s and In 5p. A shell may have gaps between its marks, so its centre is a mean and needn't be a level. Weight in a distant band can pull a mark far out, and the centre too.", "Densities of states are of both spins, and are converged to about 5%, except beside narrow peaks and in dips. Those at the Fermi level are averaged over about 0.1 eV, so beside a steep edge they take in its tail.", "These states are calculated without spin–orbit coupling, which would split In 5p."], "caution": "Some of these results are doubtful; see the notes after them.", "structure": {"cell": {"a": 8.613, "b": 4.742, "c": 8.257}, "sites": [["Mg", "4c", 0.3154, 0, 0], ["Ag", "2a", 0, 0, 0.0043], ["Ag", "4c", 0.1682, 0, 0.6686], ["Ag", "4c", 0.3366, 0, 0.3328], ["In", "2a", 0, 0, 0.3367], ["In", "2b", 0.5, 0, 0.6661]], "relaxed_in": "r²SCAN", "starting_structure": "a calculated one from the Alexandria database"}, "values": {"filled_shells": {"Ag 4d": {"electrons_per_atom": 9.8, "centre_eV": -5.54, "lower_mark_eV": -6.4, "upper_mark_eV": -4.5}, "In 5s": {"electrons_per_atom": 1.4, "centre_eV": -6.32, "lower_mark_eV": -8.4, "upper_mark_eV": -1.8}, "In 5p": {"electrons_per_atom": 3.2, "centre_eV": -3.12, "lower_mark_eV": -6.5, "upper_mark_eV": -0.7}}, "states_at_the_fermi_level_per_eV_per_atom": 0.17, "mean_states_per_eV_per_atom_in_ranges_from_the_fermi_level": {"−1.5 to 0 eV": 0.25, "−0.3 to 0 eV": 0.18, "0 to 0.3 eV": 0.17, "0 to 1.5 eV": 0.27}, "shares_at_the_fermi_level_percent": {"In 5p": 44, "Ag 4d": 9, "In 5s": 7, "the rest": 41}, "states_at_the_fermi_level_per_eV_per_atom_of_its_element": {"Ag 4d": 0.026, "In 5s": 0.05, "In 5p": 0.33}}, "ground_state": {"method": "r²SCAN", "program": "our DFT code", "energy_above_hull_meV_per_atom": 53, "magnetic_order": "none"}, "notes_on_the_results": {"notes": ["Within 1.5 eV of the Fermi level the density of states, per eV and atom and averaged over about 0.1 eV, is highest (0.37) at +1.40 eV. Within 1.5 eV of the Fermi level it is lowest (0.17) at the Fermi level.", "The rest of the states lies in shells that aren't named, such as most elements' outer s, or in no orbital, as between the atoms. At the Fermi level it is so large that the named shells are a poor description. Most metals' empty p shells aren't projected on, so their neighbours' counts and shares take in part of that weight.", "The remaining notes are on the crystal's structure and ground state.", "The crystal's relaxation moved far from the starting structure.", "The crystal's structure is within 0.1 Å of space group P-6m2."]}, "run_times": {"this_property": ["Our DFT code, r²SCAN single point with density of states (9 atoms, 324 k-points, 2,048-point k-mesh for the density of states): 49 s on 16 vCPUs (AMD EPYC)."]}}